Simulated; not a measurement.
{"formula": "Ca2AuSb", "space_group": "Fm-3m", "property": "point defect", "of": {"defect": "Te on Sb's site"}, "method": {"name": "r²SCAN+rVV10 supercell at one k-point, searched from several starting structures in PBEsol, corrected for its size, and set against HSE06's band edges", "program": "VASP 6.6.1, with our DFT code for the band edges and the permittivity, and pydefect 0.10.1 for the correction"}, "notes": ["Only the nearest neighbours are listed, so longer bonds may be left out.", "The remaining notes are on the crystal's structure and ground state.", "The ground state's two gaps alone don't show whether spin–orbit coupling has inverted the bands.", "Without spin–orbit coupling, a narrow gap in r²SCAN+rVV10 of a compound of Sb, Te, Hg or Tl can be too wide as well as too narrow.", "With spin–orbit coupling a gap in r²SCAN+rVV10 is usually too narrow, unless the bands are inverted, so it needn't be nearer the real one than the gap without."], "caution": "Some of these results are doubtful; see the notes after them.", "structure": {"cell": {"a": 7.446}, "sites": [["Ca", "8c", 0.25, 0.25, 0.25], ["Au", "4a", 0, 0, 0], ["Sb", "4b", 0.5, 0.5, 0.5]], "relaxed_in": "r²SCAN+rVV10", "starting_structure": "a calculated one from the Open Quantum Materials Database"}, "values": {"host_band_gap_eV": 0.36, "stable_charges": [1, 0], "transition_levels": [{"charges": "+1/0", "above_valence_band_eV": 0.36, "below_conduction_band_eV": 0.0, "kind": "shallow donor"}], "formation_energy_with_fermi_level_at_valence_band_top_eV": {"+1": 0.91, "0": 1.27}, "formation_energy_with_fermi_level_in_mid_gap_eV": 1.09, "growth_for_these_energies": {"favours_the_defect": "most", "chemical_potentials_from_elements_at_0_K_eV": {"Te": -2.52, "Sb": -1.13}, "in_equilibrium_with": ["the phases into which the crystal would decompose, in its place", "solid CaAu₂ from the Materials Project", "solid Ca₅AuSb₃ from our own calculations", "solid Ca₃Au₅ from Alexandria", "solid CaTe from the Materials Project"]}}, "ground_state": {"method": "r²SCAN+rVV10", "program": "our DFT code", "energy_above_hull_meV_per_atom": 43, "magnetic_order": "none"}, "notes_on_the_results": {"notes": ["Charges from +1 to −1 were calculated, in a supercell of 48 atoms whose images lie 10.5 Å apart. There, at one mean-value k-point, away from Γ, VASP relaxed ten defect structures with PBEsol, and then, with r²SCAN+rVV10, the best at each charge that the defect held. A relaxation stops, often at its first step in the second functional, once it is predicted to gain under 4 meV more in the first or 8 meV in the second, and that gain is counted. One that runs out of steps may have up to 50 meV left. The size correction (after Kumagai and Oba) uses a static permittivity of 47. Across a direct gap of only 0.50 eV that permittivity may be too large, and so the correction too small.", "Aligned by the mean electrostatic potential, HSE06's valence-band top lies 0.06 eV above r²SCAN+rVV10's, and its conduction-band bottom 0.04 eV below r²SCAN+rVV10's, whose gap is 0.46 eV with the supercell's settings. These values leave out spin–orbit coupling, which narrows the ground state's gap by 0.38 eV. Unless it is said below, a deep level stays put while those edges move, so its depth changes by that edge's shift.", "The level (+1/0) is shallow: no deeper state of its electron was found by a search that began in PBEsol, and a hydrogen-like model with a calculated band mass of 0.38 free-electron masses binds it by under 0.01 eV.", "At a charge of +1, it has 8 Ca at 3.25 Å and 6 Au at 3.76 to 3.79 Å, where Sb had 8 Ca at 3.22 Å and 6 Au at 3.72 Å.", "These energies put the crystal 43 meV per atom above its competing phases of other formulas, so it is taken as level with them, which narrows the chemical potentials' range or fixes them.", "At a charge of −1 the extra electrons spread widely from each of the search's usual starting structures that settled in PBEsol, whose conduction band lies too low. So four distorted starting structures were relaxed again at a k-point where that band lies 0.19 eV higher. None gave a settled structure with those electrons localised in the gap. A DX centre isn't ruled out.", "With the Fermi level at the valence-band top, the formation energy is 1.87 eV at a charge of −1. By these runs that charge is never stable, and in a larger cell the defect may not keep it.", "The remaining notes are on the crystal's structure and ground state.", "Another structure of this formula, one from our own calculations in space group P2_1/m, lies 42 meV per atom below the crystal."], "on_the_method": {"known_error": "Twenty donors' levels were 0.15 eV from measured ones on average, but the seven deeper than 0.1 eV were 0.4 off and the worst 1.4; formation energies were 0.5 eV off for Schottky and Frenkel pairs, nearly all in halides, and a like calculation of neutral oxygen vacancies was 0.8 eV off."}}, "run_times": {"this_property": ["Our DFT code, r²SCAN single point, 2 runs (4 atoms): 5 s (5×5×5 k-mesh) and 6 s (7×7×7 k-mesh) on 4 vCPUs (AMD EPYC).", "Our DFT code, r²SCAN single point with band energies, 4 runs (4 atoms, 6×6×6 k-mesh): from 6 s (bands at 18 k-points) to 7 s (bands at 21 k-points) on 4 vCPUs (AMD EPYC), summing to 26 s.", "Our DFT code, HSE06 single point with band energies (4 atoms, 5×5×5 k-mesh, bands at 3 k-points): 13 s on 16 vCPUs (AMD EPYC).", "Our DFT code, r²SCAN single point with band energies (4 atoms, 6×6×6 k-mesh, bands at 4 k-points): 6 s on 4 vCPUs (Intel Xeon).", "Our DFT code, r²SCAN DFPT Γ-point phonons, permittivity and Born charges with their ground state (4 atoms, 7×7×7 k-mesh, 11×11×11 k-mesh for the density and further k-points of its own for the field's response): 2.2 min on 4 vCPUs (Intel Xeon).", "pydefect, finite-size charge corrections, 10 runs: 2 to 3 s each on 4 vCPUs, summing to 24 s.", "Its runs, timed or not, include those on the perfect crystal, and any on an element, but not those behind its hull of competing phases."]}}